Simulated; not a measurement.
{"formula": "K2Ta3Cl9", "space_group": "C2/m", "property": "vacancy", "of": {"defect": "Ta vacancy", "site": ["Ta", "4i", 0.3853, 0, 0.1341], "charge": 0}, "method": {"name": "r²SCAN+rVV10 supercell, relaxed in a fixed cell", "program": "dft", "known_error": "In 25 pure metals the vacancy's energy was 0.3 eV from the measured one on average and up to 1.1 eV off, and five vacancies other than O's in compounds with a gap were 0.2 to 1.1 eV too low; no alloy or metallic compound was checked, and of magnetic compounds only two oxides, whose O vacancies were 0.3 and 0.9 eV too high."}, "notes": ["It is in a supercell of 84 atoms that repeats every 11.8 Å.", "In the compound the chemical potential of Ta is at most its element's, and wherever it is lower, the vacancy costs less by as much.", "Only the neutral defect was calculated, though in a crystal with a gap a charged one may cost less.", "An element's sites are numbered in the order in which the structure lists them.", "The values leave out spin–orbit coupling.", "The remaining notes are on the crystal's structure and ground state.", "The gap of a halide in r²SCAN+rVV10 is typically 25 to 35% too narrow, by our tests."], "caution": "Some of these results are doubtful; see the notes after them.", "values": {"formation_energy_with_its_atom_put_in_its_element_eV": 3.63, "the_same_with_no_atom_moved_eV": 5.64, "element_as": "bcc Ta (space group Im-3m)", "change_of_net_moment_muB": 1.0}, "structure": {"cell": {"a": 10.077, "b": 16.228, "c": 9.381, "beta": 115.63}, "sites": [["K", "8j", 0.1031, 0.1606, 0.3206], ["Ta", "4i", 0.3853, 0, 0.1341], ["Ta", "8j", 0.1359, 0.4115, 0.1417], ["Cl", "4g", 0, 0.2874, 0], ["Cl", "4i", 0.1717, 0, 0.6622], ["Cl", "4i", 0.2389, 0, 0.2992], ["Cl", "8j", 0.0257, 0.3934, 0.3274], ["Cl", "8j", 0.1905, 0.2017, 0.6752], ["Cl", "8j", 0.2003, 0.107, 0.9905]], "relaxed_in": "r²SCAN+rVV10", "starting_structure": "a measured one from the Crystallography Open Database"}, "ground_state": {"method": "r²SCAN+rVV10", "program": "dft", "energy_above_hull_meV_per_atom": 0, "magnetic_order": "none"}, "notes_on_the_results": {"notes": ["Of the sites that DFT relaxed, the cheapest is Ta1.", "Relaxing moves the nearest atoms: 5 Cl by between 1.90 Å inwards and 0.58 Å outwards; 4 Ta by between 0.06 Å inwards and 0.10 Å outwards. That counts only the distance from the site, and the whole move is up to 3.18 Å. The distances that shorten by 0.4 Å or more, to under 3.6 Å, are 2 Cl–Ta from 5.04 to 2.48 Å, 2 Cl–Ta from 5.03 to 2.62 Å, 2 Cl–K from 3.86 to 3.21 Å, 2 Cl–K from 3.87 to 3.38 Å, 1 Cl–Ta from 6.65 to 3.40 Å, 1 Cl–Cl from 5.79 to 3.25 Å and 1 more, which may include new bonds.", "The crystal's gap in r²SCAN+rVV10 is 1.45 eV, and the vacancy leaves 1.0 empty states in it, about 0.4 eV above the valence band, and 1.0 empty states in it, about 1.1 eV above the valence band. Further empty levels lie down to about 0.3 eV under the conduction band.", "Many real oxides, nitrides and halides trap a hole on one or two anions beside a cation's vacancy, and a functional without exact exchange tends to spread it. So such a vacancy's empty levels may lie much deeper in the gap, and nothing here shows that it is a shallow acceptor.", "A learned potential (PET-OMat) gave DFT its first guesses, and found no other low minimum by pushing the atoms around this vacancy. 19 further starting structures for DFT had a new bond or two between the vacancy's anions, or one anion moved into the empty site. One of the second kind gave the lowest form. Also relaxed: Ta2 from a starting structure with an anion in the empty site, 0.22 eV higher (its largest move is Cl's 3.22 Å and its shortest new contact is Cl–Ta at 2.54 Å); Ta2 from the undistorted crystal, 0.71 eV higher (its largest move is Cl's 0.55 Å); Ta2 from its first guess, 0.78 eV higher (its largest move is Cl's 0.55 Å); Ta2 from a starting structure with an anion in the empty site, 1.01 eV higher; Ta2 from a starting structure with an anion in the empty site, 1.09 eV higher; Ta2 from a starting structure with an anion in the empty site, 1.12 eV higher; Ta1 from its first guess, 1.21 eV higher; Ta1 from a starting structure with bonded anions, 1.24 eV higher; Ta1 from a starting structure with an anion in the empty site, 1.42 eV higher."]}, "run_times": {"this_property": ["The learned potential PET-OMat, relaxations of a supercell with a vacancy (83 atoms, 2 defect positions): 65 s on 16 vCPUs (AMD EPYC).", "r²SCAN+rVV10 relaxation in a fixed cell, 47 runs (4 k-points): from 40 s (84 atoms, 6 steps) to 6.1 min (83 atoms, spin-polarised, 15 steps) on 16 vCPUs (AMD EPYC), summing to 1.7 h.", "r²SCAN+rVV10 single point, 51 runs: from 8 s (28 atoms, 3×3×3 k-mesh) to 1.8 min (83 atoms, 4 k-points, spin-polarised) on 16 vCPUs (AMD EPYC), summing to 49 min.", "r²SCAN+rVV10 single point (28 atoms, 12 k-points): 13 s on 4 vCPUs (AMD EPYC).", "Together these used 41 vCPU-hours.", "Its runs, timed or not, include those on the perfect crystal, but not any shared ones behind its element's energy."]}}